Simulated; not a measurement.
{"formula": "Sr2MgH6", "space_group": "P-3m1", "property": "point defect", "of": {"defect": "Li on Mg's site"}, "method": {"name": "r²SCAN supercell at one k-point, searched from several starting structures in PBEsol, corrected for its size, and set against HSE06's band edges", "program": "VASP 6.6.1, with our DFT code for the band edges and the permittivity, and pydefect 0.10.1 for the correction", "known_error": "Twenty-four acceptors' levels were 0.26 eV from measured ones on average, and mostly too deep; formation energies were 0.5 eV off for Schottky and Frenkel pairs, nearly all in halides, and a like calculation of neutral oxygen vacancies was 0.8 eV off."}, "notes": ["Charges from +1 to −1 were calculated, in a supercell of 54 atoms whose images lie 9.5 Å apart. There, at one mean-value k-point, away from Γ, VASP relaxed ten defect structures with PBEsol, and then, with r²SCAN, the best at each charge that the defect held. A relaxation stops, often at its first step in the second functional, once it is predicted to gain under 4 meV more in the first or 8 meV in the second, and that gain is counted. One that runs out of steps may have up to 50 meV left. The size correction (after Kumagai and Oba) uses a static permittivity of 11.9 to 17.2 by axis.", "This Li has no valence electron left to give once the defect's charge is −1, so at +1 the further holes are on the host's atoms. Only the nearest neighbours are listed, so longer bonds may be left out. HSE06 often makes so wide a gap too narrow, by a few tenths of an eV or, in the widest, by over 2 eV, so levels may lie further from one edge or both than is given, and one just inside the true gap may be missed. The edges' error also passes into the formation energies of charged states, and of those with a shallow or localised carrier.", "The remaining notes are on the crystal's structure and ground state.", "The gap in r²SCAN is typically 20 to 30% too narrow, by our tests."], "caution": "Some of these results are doubtful; see the notes after them.", "values": {"host_band_gap_eV": 3.72, "stable_charges": [1, -1], "transition_levels": [{"charges": "+1/-1", "above_valence_band_eV": 1.46, "below_conduction_band_eV": 2.26}], "formation_energy_with_fermi_level_at_valence_band_top_eV": {"+1": 0.16, "-1": 3.09}, "formation_energy_with_fermi_level_in_mid_gap_eV": 1.23, "growth_for_these_energies": {"chemical_potentials_from_elements_at_0_K_eV": {"Li": -0.58, "Mg": 0.0}, "in_equilibrium_with": ["elemental Mg", "solid SrH₂ from the Materials Project", "solid SrMgH₄ from the Materials Project", "solid LiSrH₃"]}}, "structure": {"cell": {"a": 5.471, "c": 4.187}, "sites": [["Sr", "2d", "1/3", "2/3", 0.2636], ["Mg", "1a", 0, 0, 0], ["H", "6i", 0.1767, 0.8233, 0.7652]], "relaxed_in": "r²SCAN", "starting_structure": "a calculated one from the Materials Project"}, "ground_state": {"method": "r²SCAN", "program": "our DFT code", "energy_above_hull_meV_per_atom": 5, "magnetic_order": "none"}, "notes_on_the_results": {"notes": ["Aligned by the mean electrostatic potential, HSE06's valence-band top lies 0.38 eV below r²SCAN's, and its conduction-band bottom 0.06 eV above r²SCAN's, whose gap is 3.28 eV with the supercell's settings. Unless it is said below, a deep level stays put while those edges move, so its depth changes by that edge's shift.", "The level (+1/−1) takes more than one electron at once (negative U), and there the charge 0 lies 0.72 eV higher with its hole self-trapped (and its self-interaction taken out).", "At a charge of −1, it has 6 H at 1.97 to 2.00 Å, where Mg had 6 H at 1.94 Å. At a charge of +1, it has 6 H at 1.81 to 2.06 Å, where Mg had 6 H at 1.94 Å, and lies 0.3 Å off the site, and 2 H atoms have moved 0.9 to 1.0 Å off their sites, and two H have formed a bond of 0.76 Å.", "By these energies the crystal can't form from H₂ at 1000 K and 1 bar (−0.71 eV for H), so, of the growths that its competing phases allow, the one that needs the least of that gas is taken, whether or not it is the best. These energies put the crystal 5 meV per atom above its competing phases of other formulas, which is within the functional's error, so it is taken as level with them, which narrows the chemical potentials' range or fixes them.", "These further numbers aren't settled. The distortion that traps the hole costs 2.22 eV, so that its light would peak at 0.76 eV.", "With the Fermi level at the valence-band top, the formation energy is 2.34 eV at a charge of 0. By these runs that charge is never stable.", "With the Fermi level less than 0.64 eV below the conduction-band bottom its energy is below zero, so it would form until it had pushed the Fermi level back."]}, "run_times": {"this_property": ["Our DFT code, r²SCAN single point (9 atoms, 150 k-points): 7 s on 4 vCPUs (Intel Xeon).", "Our DFT code, HSE06 single point with band energies (9 atoms, 60 k-points, bands at 2 k-points): 7 s on 16 vCPUs (Intel Xeon).", "Our DFT code, r²SCAN single point with band energies (9 atoms, 189 k-points, bands at 4 k-points): 6 s on 4 vCPUs (Intel Xeon).", "Our DFT code, r²SCAN DFPT Γ-point phonons, permittivity and Born charges with their ground state (9 atoms, 150 k-points, further k-points of its own for the field's response): 10 s on 16 vCPUs (AMD EPYC).", "pydefect, finite-size charge corrections, 14 runs: 2 to 3 s each on 4 vCPUs (AMD EPYC), summing to 38 s.", "Its runs, timed or not, include those on the perfect crystal, and any on an element, but not those behind its hull of competing phases."]}}